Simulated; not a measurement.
{"formula": "Ba2MgWO6", "space_group": "Fm-3m", "property": "formation and cohesive energy", "units": {"formation energy": "eV per atom", "cohesive energy": "eV per atom"}, "notes": ["The measured volume is a single paper's, mostly at room temperature, and other papers' can differ from it by 1 or 2%.", "These energies are for 0 K, without zero-point motion, and without spin–orbit coupling unless their method names it.", "The starting structure is a measured one from the Crystallography Open Database, with 10 atoms in the primitive cell.", "The ground states with a U are in PBE+U (U = 6.2 eV on W).", "A method without structure_from relaxed the crystal itself. Its time sums all of its runs on this crystal, with any search of magnetic orders. A method with structure_from starts from that ground state, whose runs its time leaves out, and so does one with relaxed_again_from, which then relaxes the crystal by its own method. Runs on elements and free atoms, which many crystals share, are mostly left out too. Machines differ, so like runs' times can differ severalfold. K-points are counted before symmetry."], "calculated": {"the local density approximation": [{"method": "LDA", "program": "our DFT code", "notes": ["Its PAW files were made for PBE, and in tests two programs' LDA formation energies typically differed by 0.01 eV per atom, and by 0.02 in oxides."], "values": {"formation energy": -3.126}, "vCPU_hours": 0.022, "longest_run": "Our DFT code, LDA relaxation (10 atoms, 4×4×4 k-mesh, 5 steps): 6 s on 4 vCPUs (AMD EPYC)"}], "GGAs": [{"method": "BLYP", "program": "our DFT code", "values": {"formation energy": -2.868}, "vCPU_hours": 0.028, "longest_run": "Our DFT code, BLYP relaxation (10 atoms, 4×4×4 k-mesh, 8 steps): 11 s on 4 vCPUs (AMD EPYC)"}, {"method": "PBE", "program": "VASP 6.6.1", "values": {"formation energy": -2.742}}, {"method": "PBE", "program": "our DFT code", "values": {"formation energy": -2.741}, "vCPU_hours": 0.028, "longest_run": "Our DFT code, PBE relaxation (10 atoms, 4×4×4 k-mesh, 5 steps): 10 s on 4 vCPUs (Intel Xeon)"}, {"method": "PBEsol", "program": "our DFT code", "values": {"formation energy": -2.844}, "vCPU_hours": 0.02, "longest_run": "Our DFT code, PBEsol relaxation (10 atoms, 4×4×4 k-mesh, 5 steps): 6 s on 4 vCPUs (AMD EPYC)"}, {"method": "PBEsol", "program": "VASP 6.6.1", "values": {"formation energy": -2.848}}, {"method": "revPBE", "program": "our DFT code", "values": {"formation energy": -2.574}, "vCPU_hours": 0.024, "longest_run": "Our DFT code, revPBE relaxation (10 atoms, 4×4×4 k-mesh, 5 steps): 7 s on 4 vCPUs (AMD EPYC)"}, {"method": "RPBE", "program": "our DFT code", "values": {"formation energy": -2.556}, "vCPU_hours": 0.024, "longest_run": "Our DFT code, RPBE relaxation (10 atoms, 4×4×4 k-mesh, 5 steps): 7 s on 4 vCPUs (AMD EPYC)"}], "GGAs with dispersion forces": [{"method": "BEEF-vdW", "program": "VASP 6.6.1", "values": {"formation energy": -2.802}}, {"method": "optB86b-vdW", "program": "VASP 6.6.1", "values": {"formation energy": -2.984}}, {"method": "optB88-vdW", "program": "VASP 6.6.1", "values": {"formation energy": -3.072}}, {"method": "PBE+D3", "program": "our DFT code", "values": {"formation energy": -2.836}, "vCPU_hours": 0.032, "longest_run": "Our DFT code, PBE+D3 single point (10 atoms, 4×4×4 k-mesh, spin-polarised): 7 s on 4 vCPUs (Intel Xeon)"}, {"method": "rev-vdW-DF2", "program": "VASP 6.6.1", "values": {"formation energy": -2.963}}, {"method": "revPBE+D3", "program": "our DFT code", "values": {"formation energy": -2.753}, "vCPU_hours": 0.026, "longest_run": "Our DFT code, revPBE+D3 relaxation (10 atoms, 4×4×4 k-mesh, 4 steps): 6 s on 4 vCPUs (AMD EPYC)"}, {"method": "rVV10", "program": "VASP 6.6.1", "values": {"formation energy": -2.986}}, {"method": "vdW-DF-cx", "program": "VASP 6.6.1", "values": {"formation energy": -2.928}}, {"method": "vdW-DF2", "program": "VASP 6.6.1", "values": {"formation energy": -3.105}}, {"method": "vdW-DF3-opt2", "program": "VASP 6.6.1", "values": {"formation energy": -3.0}}], "meta-GGAs": [{"method": "LAK", "program": "VASP 6.6.1", "values": {"formation energy": -3.021}}, {"method": "MS2", "program": "VASP 6.6.1", "values": {"formation energy": -2.839}}, {"method": "revTPSS", "program": "VASP 6.6.1", "notes": ["In our tests this functional took one or more elements, which it isn't run on, to energies that seem too low by over 0.1 eV per atom. A compound could do the same."], "values": {"formation energy": -2.802}}, {"method": "r²SCAN", "program": "our DFT code", "values": {"formation energy": -3.009, "cohesive energy": 6.09}, "vCPU_hours": 0.04, "longest_run": "Our DFT code, r²SCAN single point (10 atoms, 4×4×4 k-mesh, spin-polarised): 9 s on 4 vCPUs (AMD EPYC)"}, {"method": "r²SCAN", "program": "VASP 6.6.1", "values": {"formation energy": -3.019, "cohesive energy": 6.08}}, {"method": "r²SCAN", "program": "ABINIT 10.8.3", "notes": ["With this program's PAW files, the formation energies of some oxides, nitrides and fluorides lay 0.04 to 0.07 eV per atom from another program's in tests."], "values": {"formation energy": -2.97}}, {"method": "r²SCAN+D3", "program": "our DFT code", "values": {"formation energy": -3.058}, "vCPU_hours": 0.04, "longest_run": "Our DFT code, r²SCAN+D3 single point (10 atoms, 4×4×4 k-mesh, spin-polarised): 10 s on 4 vCPUs (AMD EPYC)"}, {"method": "r²SCAN+D4", "program": "our DFT code", "values": {"formation energy": -3.054}, "vCPU_hours": 0.037, "longest_run": "Our DFT code, r²SCAN+D4 single point (10 atoms, 4×4×4 k-mesh, spin-polarised): 9 s on 4 vCPUs (AMD EPYC)"}, {"method": "r²SCAN+rVV10", "program": "our DFT code", "values": {"formation energy": -3.08, "cohesive energy": 6.26}, "vCPU_hours": 0.064, "longest_run": "Our DFT code, r²SCAN+rVV10 relaxation (10 atoms, 4×4×4 k-mesh, 5 steps): 16 s on 4 vCPUs (AMD EPYC)"}, {"method": "SCAN", "program": "VASP 6.6.1", "values": {"formation energy": -3.019}}, {"method": "r²SCAN+rVV10, corrected for spin–orbit coupling", "program": "our DFT code", "structure_from": "r²SCAN+rVV10", "spin_orbit_shift_from": {"formation energy": "r²SCAN+rVV10+SOC in our DFT code"}, "values": {"formation energy": -3.074}, "vCPU_hours": 0.026, "longest_run": "Our DFT code, r²SCAN+rVV10+SOC single point with band energies (10 atoms, 4×4×4 k-mesh, bands at 8 k-points): 23 s on 4 vCPUs (AMD EPYC)"}, {"method": "r²SCAN, corrected for spin–orbit coupling", "program": "our DFT code", "structure_from": "r²SCAN", "spin_orbit_shift_from": {"formation energy": "r²SCAN+SOC in our DFT code"}, "values": {"formation energy": -3.004}, "vCPU_hours": 0.018, "longest_run": "Our DFT code, r²SCAN+SOC single point with band energies (10 atoms, 4×4×4 k-mesh, bands at 8 k-points): 16 s on 4 vCPUs (AMD EPYC)"}], "functionals with a Hubbard U": [{"method": "PBE+U", "program": "our DFT code", "is_fitted_to_such_measurements": true, "notes": ["The reference energies of O₂, F₂, Cl₂ and each metal with a U, and most values of U, were fitted to measured formation enthalpies, which may have included this crystal's."], "values": {"formation energy": -2.907}, "vCPU_hours": 0.064, "longest_run": "Our DFT code, PBE+U single point (10 atoms, 4×4×4 k-mesh, spin-polarised): 16 s on 4 vCPUs (Intel Xeon)"}], "hybrid functionals": [{"method": "B3LYP", "program": "our DFT code", "values": {"formation energy": -2.963}, "vCPU_hours": 0.2, "longest_run": "Our DFT code, B3LYP relaxation (10 atoms, 3×3×3 k-mesh, 5 steps): 29 s on 16 vCPUs (AMD EPYC)"}, {"method": "HSE06", "program": "our DFT code", "values": {"formation energy": -2.792}, "vCPU_hours": 0.22, "longest_run": "Our DFT code, HSE06 relaxation (10 atoms, 3×3×3 k-mesh, 4 steps): 21 s on 16 vCPUs (AMD EPYC)"}, {"method": "HSE06", "program": "VASP 6.6.1", "values": {"formation energy": -2.794}}, {"method": "HSE06+D3", "program": "our DFT code", "values": {"formation energy": -2.912}, "vCPU_hours": 0.18, "longest_run": "Our DFT code, r²SCAN+rVV10 relaxation (10 atoms, 4×4×4 k-mesh, 5 steps): 16 s on 4 vCPUs (AMD EPYC)"}, {"method": "HSEsol", "program": "our DFT code", "values": {"formation energy": -2.894}, "vCPU_hours": 0.24, "longest_run": "Our DFT code, HSEsol single point (10 atoms, 4×4×4 k-mesh): 29 s on 16 vCPUs (AMD EPYC)"}, {"method": "PBE0", "program": "our DFT code", "values": {"formation energy": -2.815}, "vCPU_hours": 0.23, "longest_run": "Our DFT code, PBE0 relaxation (10 atoms, 3×3×3 k-mesh, 4 steps): 35 s on 16 vCPUs (AMD EPYC)"}, {"method": "r²SCAN0", "program": "our DFT code", "values": {"formation energy": -2.991}, "vCPU_hours": 0.36, "longest_run": "Our DFT code, r²SCAN0 relaxation (10 atoms, 3×3×3 k-mesh, 4 steps): 66 s on 16 vCPUs (AMD EPYC)"}, {"method": "r²SCANh", "program": "our DFT code", "values": {"formation energy": -3.002}, "vCPU_hours": 0.21, "longest_run": "Our DFT code, r²SCANh relaxation (10 atoms, 3×3×3 k-mesh, 4 steps): 31 s on 16 vCPUs (AMD EPYC)"}, {"method": "HSE06, corrected for spin–orbit coupling", "program": "our DFT code", "structure_from": "HSE06", "spin_orbit_shift_from": {"formation energy": "r²SCAN+SOC in our DFT code"}, "values": {"formation energy": -2.787}, "vCPU_hours": 0.17, "longest_run": "Our DFT code, HSE06+SOC single point with band energies (10 atoms, 3×3×3 k-mesh, bands at 1 k-point): 34 s on 16 vCPUs (Intel Xeon)"}]}, "without_a_value": [{"methods": ["AM05 in VASP"], "why": "It ran, and gave no value of this that we count. Its report says: Elemental O couldn't be calculated in AM05, so there is no formation energy."}, {"methods": ["r²SCAN-L in VASP"], "why": "Our set-up doesn't run it."}, {"methods": ["OFR2 in VASP"], "why": "Our set-up doesn't run it."}]}